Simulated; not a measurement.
{"formula": "TiB", "space_group": "Pnma", "property": "relaxed structure and ground state", "method": {"name": "r²SCAN0", "program": "dft", "in_general": "The crystal is relaxed with density functional theory in a plane-wave PAW code, using r²SCAN0, a hybrid of r²SCAN with a quarter of exact exchange, with spin. DFT starts from a learned potential's guess (PET-MAD or PET-OMat) where that lies near the starting structure, and from the starting structure too where the guess goes far. A few collinear magnetic orders are tried wherever a moment survives, and the relaxation keeps the starting symmetry unless such an order lowers it. All this is at 0 K, for perfectly ordered crystals, without zero-point energy, spin–orbit coupling, a Hubbard U or long-range dispersion forces. Here r²SCAN relaxes each crystal first and searches its magnetic orders. r²SCAN0 then relaxes it again on a coarser k-mesh, and its energy is corrected to the usual mesh by the change that r²SCAN shows between the two. In HSE06, where we tested it, that leaves an error of about 2 meV per atom in an insulator, and up to 20 in a metal. Where both functionals give a crystal no moments and a gap of over 0.15 eV, and r²SCAN shows that the coarser mesh displaces its structure, that is corrected in the same way."}, "notes": ["r²SCAN0 began from r²SCAN's result, and ran on a coarser k-mesh. Its energy is corrected to the usual mesh by the change that r²SCAN shows between the two, which in a metal leaves it uncertain by 5 to 20 meV per atom."], "structure": {"cell": {"a": 6.065, "b": 3.03, "c": 4.533}, "sites": [["Ti", "4c", 0.177, 0.25, 0.1239], ["B", "4c", 0.0299, 0.25, 0.6014]], "relaxed_in": "r²SCAN0", "starting_structure": "a measured one from the Crystallography Open Database", "before_relaxation": {"space_group": "Pnma", "cell": {"a": 6.12, "b": 3.06, "c": 4.56}, "sites": [["Ti", "4c", 0.177, 0.25, 0.123], ["B", "4c", 0.029, 0.25, 0.603]]}}, "values": {"volume_Å3_per_atom": 10.41, "density_g_per_cm3": 4.68, "formation_energy_eV_per_atom": -0.922, "band_gap_eV": 0.0, "magnetic_order": "none"}, "measured": ["Measured at an unlisted temperature: a = 6.120 Å, b = 3.060 Å and c = 4.560 Å (Wyckoff, Crystal Structures, volume 1, 1963; COD 9008946). The relaxed volume is 2.5% smaller. In the measured cell, the relaxed fractional coordinates put every atom within 0.01 Å of its measured place."], "notes_on_the_results": {"notes": ["Relaxed TiB: space group Pnma, 8 atoms in the primitive cell, 10.41 Å³ per atom, 4.68 g/cm³", "Neighbours: Ti has 7 B at 2.33 to 2.53 Å and 10 Ti at 2.86 to 3.24 Å. B has 2 B at 1.81 Å (114° apart) and 7 Ti at 2.33 to 2.53 Å.", "Formation energy: −0.922 eV per atom, from ω-Ti (space group P6/mmm, ferrimagnetic in the lowest state that our search found in r²SCAN0, unlike the real metal; r²SCAN0 puts this form 99 meV per atom lower than hcp Ti) and α-rhombohedral B (space group R-3m).", "Magnetism: no moments. No lower state with moments came from a search in r²SCAN, or from a start with high spins in r²SCAN0.", "r²SCAN had relaxed the crystal to 10.59 Å³ per atom.", "Band gap (r²SCAN0): none, so it is a metal."]}, "run_times": {"this_calculation": ["r²SCAN single point, 7 runs (8 atoms): from 4 s (360 k-points, light settings) to 7 s (1,008 k-points) on 4 vCPUs (AMD EPYC), summing to 40 s.", "r²SCAN relaxation (8 atoms, 432 k-points, 7 steps): 5 s on 16 vCPUs (AMD EPYC).", "r²SCAN0 single point, 3 runs (8 atoms, 128 k-points): from 26 s to 4.8 min (spin-polarised) on 16 vCPUs (AMD EPYC), summing to 6.4 min.", "r²SCAN0 relaxation (8 atoms, 128 k-points, 5 steps): 79 s on 16 vCPUs (AMD EPYC).", "Together these used 2.1 vCPU-hours."]}}